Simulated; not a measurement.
{"subject": "A step of wet etching: the Ge–Si bond of Ge(SiH₃)(OH)₂–SiH₃, attacked in water by water, with 6 further water molecules", "context": "The cluster is a free molecule that stands for one site of SiGe, with no lattice to hold it. The etchant is met in rinses and every aqueous bath. Clusters and etchants are crossed systematically, so this needn't be a workable etch, and one step's rate isn't a film's etch rate.", "cluster_smiles": "[OH][Ge:1]([OH])([SiH3])[SiH3:2]", "etchant_smiles": "[OH2:3]", "numbered_atoms": "1 is the centre, 2 leaves it, and 3 or an atom like it attacks. Protons on N, O, S and halogens are free to move, so the names are of the starting forms.", "total_charge": 0, "method": {"search": "A learned potential (OrbMol-v2), with a correction for the solvent that we fitted to DFT, searched at random for the complexes, intermediates and saddles, with protons passing directly or by way of the other molecules. It kept only paths on which the named etchant breaks the named bond, though a water may bind the centre too, and which leave the cluster's other bonds whole. So an attack by another of the molecules, on another bond or on a capping group may be faster. Most of that search ran on a quicker network that we taught to copy the potential, which then refined the lowest. All structures are closed shells, so no path by way of radicals, or of the solid's own electrons and holes, was searched.", "structures_and_vibrations": "B3LYP-D4 in PySCF, in a C-PCM continuum of water with SMD's radii (but at least 2 Å for metals), then converged the lowest candidates, followed each saddle downhill to both its ends by relaxations in short steps, and gave the vibrations, by differences of its forces. Its basis is def2-SVP on H to F, and def2-TZVP on heavier atoms without the main groups' f functions, with diffuse functions on N, chalcogens and halogens. Every structure, vibration and energy here is from DFT or beyond. ", "energies": "Final energies are single points by PySCF, in the def2-TZVPD basis with density fitting, in SMD's continuum of water at 25 °C, with SMD18's radii for Br and I and at least 2 Å for each metal. Elements past Kr have def2's scalar-relativistic core potentials, and there is no other relativity, no spin–orbit coupling and no counterpoise correction. The second continuum is C-PCM, with 1.2 times the van der Waals radii (1.32 Å for H, and at least 2.4 Å for metals) and no surface tensions. The values in a vacuum are on the same structures. There most ions with two or more negative charges don't bind their last electrons, which only the basis holds in. CCSD(T) is a composite estimate of its basis limit in a vacuum, with ωB97M-V's solvation energy added: Hartree–Fock in quadruple zeta, MP2's correlation extrapolated from triple and quadruple zeta (both by PySCF), and Psi4's DLPNO-CCSD(T) less its local MP2 in triple zeta, with its normal cut-offs, but for a tight one on pairs and looser ones on triples. The bases are jun-cc-pV(n+d)Z for H, B to F and Al to Cl, cc-pwCVnZ for the d block, and aug-cc-pwCVnZ less its highest diffuse shell for the heavier p block, with core potentials from Cu on. The d block's outer cores and the heavier p block's d shells are correlated, and other cores are frozen. On 14 small reactions of ours, the local approximation was 0.014 eV (0.6% of their mean size) from canonical CCSD(T) on average, and at most 0.04 eV (3%), and bound every complex a little too weakly.", "charges_and_bond_orders": "Charges, Wiberg's bond orders (both in intrinsic atomic orbitals) and frontier levels are ωB97M-V's in SMD. Atoms are numbered by their lines in that point's own structure, and angles are in degrees.", "free_energies": "A free energy adds to each method's energy the zero-point and thermal terms of a rigid rotor and harmonic oscillator, with Grimme's free-rotor entropy for soft modes, at 1 mol/L. Each state is the lowest arrangement that was found for it, with no symmetry number or entropy of conformers, so values are for one bond. Changes of conformer and of hydrogen bonds, the moves of protons away from an intermediate's centre or within the reactants' and products' complexes, and a metal's uptake of water are all taken to be fast.", "barriers_and_rates": "The barrier is the largest rise in free energy along the path, from the separate reactants, their complex, or any intermediate that is reached before that rise's top. B3LYP-D4, with estimated thermal terms, judges which minima off the path are so reached. But where such a minimum seemed deep enough to raise the barrier, and its way in lay within about 30 kJ/mol of that top, ωB97M-V at 25 °C settles it for all methods. Every method's barrier is along the path that is lowest by ωB97M-V, which needn't be its own lowest. Rates are Eyring's, with no tunnelling or recrossing. The continuum is that of pure water at 25 °C at every temperature, which is a rough stand-in for a hot or concentrated bath, and its own entropy is counted in the energy. Bringing molecules together costs a gas's entropy here, so a barrier from the separate reactants probably grows too fast with temperature, by roughly 15 kJ/mol in 100 K, and these rates give no reliable activation energy."}, "known_errors": "These calculations missed their check against measurements, in every method. On 31 measured rates of molecules in water, ωB97M-V's barriers are 13 kJ/mol (17%) off on average, which is over a hundredfold in rate. It orders 49 of 53 clearly different pairs of molecules' rates rightly, but its differences are about as far off as the measured ones are large. Against 19 etch rates of Si, Ge and their compounds, each taken as one site's barrier, it's 27 kJ/mol (30%) off, and orders only 16 of 21 clear pairs rightly, so it doesn't predict selectivities. Its 22 activation energies are 30 kJ/mol (51%) too low on average. No molecule tested an oxidation, fluoride's attack on Si, or any bond of Si or Ge but Si–O, and nothing tested HfO₂, ZrO₂, a low-k film or any III–V compound but AlN. For bonds of Ge, ωB97M-V rightly makes SiGe slower than Si in TMAH, but with a barrier 40 kJ/mol (46%) too high. That of Ge in H₂O₂ is 57 (83%) too high, which wrongly makes it slower than Si there, though it really etches far faster. In our own tests, three new searches in place of the one, with an earlier and less thorough way of following them up, moved 102 barriers by 4 kJ/mol (6%) on average, 13 of them by over 10, and by at most 26. Converging and vibrating the structures again in a triple-zeta basis on every atom moved 21 smaller cases' barriers by 1.2 kJ/mol (1.4%) on average, and by at most 4. The forces leave out the grid's response. Adding it, on a finer grid, moved 34 structures' free energies by 0.3 kJ/mol on average (0.4% of a typical barrier), and by at most 3.", "separate_reactants": {"about": "The zero of every level is the cluster alone at 1 mol/L, and the etchant together with its waters at 7.9 mol/L, which is pure water's 55.3 shared among such clusters, each in the continuum.", "cluster": {"centre": "Ge2", "centre's_charge": 0.85, "centre's_neighbours": [{"atoms": "Ge2–Si5", "group": "SiH₃, which leaves", "length_ang": 2.409, "bond_order": 0.93, "charge": 0.41}, {"atoms": "Ge2–O1", "group": "OH", "length_ang": 1.83, "bond_order": 0.74, "charge": -0.89, "hydrogen_bonds_accepted": 0, "angle_from_the_leaving_atom": 109}, {"atoms": "Ge2–O3", "group": "OH", "length_ang": 1.83, "bond_order": 0.74, "charge": -0.89, "hydrogen_bonds_accepted": 0, "angle_from_the_leaving_atom": 110}, {"atoms": "Ge2–Si4", "group": "SiH₃", "length_ang": 2.398, "bond_order": 0.96, "charge": 0.44, "angle_from_the_leaving_atom": 123}], "highest_filled_eV": -9.511, "lowest_empty_eV": 0.824}, "etchant_with_its_waters": {"molecules": "7 H₂O", "highest_filled_eV": -11.264}}, "mechanism": "direct: no adduct of the new group was found to lie on the path", "lowest_path_found": [{"point": "the reactants' complex", "molecules": "GeSi₂H₈O₂ + 7 H₂O", "free_energy_at_25_C_kJ_per_mol": {"ωB97M-V": 12.3, "PBE0-D3(BJ)": 4.8, "r²SCAN-D4": 4.3, "LC-ωPBE-D3(BJ)": 12.7, "ωB97M-V in C-PCM": 6.5}, "energy_without_thermal_terms_by_ωB97M-V_kJ_per_mol": -52.4, "centre": "Ge2", "centre's_charge": 0.83, "centre's_neighbours": [{"atoms": "Ge2–Si5", "group": "SiH₃, which leaves", "length_ang": 2.403, "bond_order": 0.95, "charge": 0.43}, {"atoms": "Ge2–O1", "group": "OH", "length_ang": 1.826, "bond_order": 0.75, "charge": -0.86, "hydrogen_bonds_accepted": 1, "angle_from_the_leaving_atom": 110}, {"atoms": "Ge2–O3", "group": "OH", "length_ang": 1.831, "bond_order": 0.74, "charge": -0.85, "hydrogen_bonds_accepted": 1, "angle_from_the_leaving_atom": 103}, {"atoms": "Ge2–Si4", "group": "SiH₃", "length_ang": 2.403, "bond_order": 0.95, "charge": 0.43, "angle_from_the_leaving_atom": 124}]}, {"point": "saddle 1", "what": "Between the two ends of its descents, Ge2–O10 forms, Ge2–Si5 breaks and H22 moves from O10 to O6.", "unstable_mode_per_cm": "49i", "that_mode_mostly_changes": ["Ge2–Si5"], "free_energy_at_25_C_kJ_per_mol": {"ωB97M-V": 151.5, "PBE0-D3(BJ)": 141.9, "r²SCAN-D4": 138.7, "LC-ωPBE-D3(BJ)": 160.8, "ωB97M-V in C-PCM": 157.2}, "energy_without_thermal_terms_by_ωB97M-V_kJ_per_mol": 92.2, "centre": "Ge2", "centre's_charge": 1.26, "centre's_neighbours": [{"atoms": "Ge2–Si5", "group": "SiH₃, which leaves", "length_ang": 3.378, "bond_order": 0.16, "charge": -0.28}, {"atoms": "Ge2–O1", "group": "OH", "length_ang": 1.806, "bond_order": 0.73, "charge": -0.85, "hydrogen_bonds_accepted": 1, "angle_from_the_leaving_atom": 170}, {"atoms": "Ge2–O3", "group": "OH", "length_ang": 1.817, "bond_order": 0.73, "charge": -0.82, "hydrogen_bonds_accepted": 1, "angle_from_the_leaving_atom": 78}, {"atoms": "Ge2–Si4", "group": "SiH₃", "length_ang": 2.384, "bond_order": 0.92, "charge": 0.43, "angle_from_the_leaving_atom": 76}, {"atoms": "Ge2–O10", "group": "OH", "length_ang": 1.845, "bond_order": 0.65, "charge": -0.79, "hydrogen_bonds_accepted": 2, "angle_from_the_leaving_atom": 75}]}, {"point": "intermediate 1", "what": "an intermediate with the bond broken and a new group on the centre", "molecules": "GeSiH₆O₃ + SiH₃⁻ + H₃O⁺ + 5 H₂O", "free_energy_at_25_C_kJ_per_mol": {"ωB97M-V": 143.2, "PBE0-D3(BJ)": 129.6, "r²SCAN-D4": 124.8, "LC-ωPBE-D3(BJ)": 150.7, "ωB97M-V in C-PCM": 149.6}, "energy_without_thermal_terms_by_ωB97M-V_kJ_per_mol": 84.4, "centre": "Ge2", "centre's_charge": 1.31, "centre's_neighbours": [{"atoms": "Ge2–Si5", "group": "SiH₃, which leaves", "length_ang": 4.216, "bond_order": 0, "charge": -0.28}, {"atoms": "Ge2–O1", "group": "OH", "length_ang": 1.806, "bond_order": 0.75, "charge": -0.86, "hydrogen_bonds_accepted": 1, "angle_from_the_leaving_atom": 97}, {"atoms": "Ge2–O3", "group": "OH", "length_ang": 1.804, "bond_order": 0.74, "charge": -0.84, "hydrogen_bonds_accepted": 1, "angle_from_the_leaving_atom": 50}, {"atoms": "Ge2–Si4", "group": "SiH₃", "length_ang": 2.393, "bond_order": 0.92, "charge": 0.43, "angle_from_the_leaving_atom": 75}, {"atoms": "Ge2–O10", "group": "OH", "length_ang": 1.807, "bond_order": 0.75, "charge": -0.83, "hydrogen_bonds_accepted": 1, "angle_from_the_leaving_atom": 145}]}, {"point": "saddle 2", "what": "Between the two ends of its descents, H30 moves from O7 to Si5 and H33 moves from O9 to O7.", "unstable_mode_per_cm": "546i", "that_mode_mostly_changes": ["O9–H33", "O7–H33"], "free_energy_at_25_C_kJ_per_mol": {"ωB97M-V": 141.6, "PBE0-D3(BJ)": 126.1, "r²SCAN-D4": 120.5, "LC-ωPBE-D3(BJ)": 147.3, "ωB97M-V in C-PCM": 147.6}, "energy_without_thermal_terms_by_ωB97M-V_kJ_per_mol": 91.0, "note": "By ωB97M-V, with the thermal terms, it lies under a neighbouring minimum, and so is no barrier from that side.", "centre": "Ge2", "centre's_charge": 1.32, "centre's_neighbours": [{"atoms": "Ge2–Si5", "group": "SiH₃, which leaves", "length_ang": 4.26, "bond_order": 0, "charge": -0.27}, {"atoms": "Ge2–O1", "group": "OH", "length_ang": 1.802, "bond_order": 0.75, "charge": -0.85, "hydrogen_bonds_accepted": 1, "angle_from_the_leaving_atom": 93}, {"atoms": "Ge2–O3", "group": "OH", "length_ang": 1.812, "bond_order": 0.72, "charge": -0.84, "hydrogen_bonds_accepted": 1, "angle_from_the_leaving_atom": 50}, {"atoms": "Ge2–Si4", "group": "SiH₃", "length_ang": 2.395, "bond_order": 0.92, "charge": 0.44, "angle_from_the_leaving_atom": 75}, {"atoms": "Ge2–O10", "group": "OH", "length_ang": 1.804, "bond_order": 0.76, "charge": -0.83, "hydrogen_bonds_accepted": 1, "angle_from_the_leaving_atom": 152}], "other_changing_bonds": [{"atoms": "Si5–H30", "length_ang": 2.334, "bond_order": 0.16}, {"atoms": "O7–H33", "length_ang": 1.183, "bond_order": 0.45}, {"atoms": "O9–H33", "length_ang": 1.24, "bond_order": 0.4}]}, {"point": "the products' complex", "molecules": "GeSiH₆O₃ + SiH₄ + 6 H₂O", "free_energy_at_25_C_kJ_per_mol": {"ωB97M-V": -14.4, "PBE0-D3(BJ)": -2.0, "r²SCAN-D4": -14.1, "LC-ωPBE-D3(BJ)": -7.4, "ωB97M-V in C-PCM": -18.5}, "energy_without_thermal_terms_by_ωB97M-V_kJ_per_mol": -66.9, "centre": "Ge2", "centre's_charge": 1.31, "centre's_neighbours": [{"atoms": "Ge2–Si5", "group": "SiH₄, which leaves", "length_ang": 4.233, "bond_order": 0, "charge": 0.57}, {"atoms": "Ge2–O1", "group": "OH", "length_ang": 1.792, "bond_order": 0.8, "charge": -0.89, "hydrogen_bonds_accepted": 0}, {"atoms": "Ge2–O3", "group": "OH", "length_ang": 1.806, "bond_order": 0.75, "charge": -0.86, "hydrogen_bonds_accepted": 1}, {"atoms": "Ge2–Si4", "group": "SiH₃", "length_ang": 2.39, "bond_order": 0.93, "charge": 0.42}, {"atoms": "Ge2–O10", "group": "OH", "length_ang": 1.806, "bond_order": 0.72, "charge": -0.84, "hydrogen_bonds_accepted": 1}], "imaginary_modes_counted_as_real_per_cm": ["7i"]}], "barrier": {"at_25_C_kJ_per_mol": {"ωB97M-V": 151.5, "PBE0-D3(BJ)": 141.9, "r²SCAN-D4": 138.7, "LC-ωPBE-D3(BJ)": 160.8, "ωB97M-V in C-PCM": 157.2}, "range_over_the_methods_kJ_per_mol": 22.1, "that_range_as_percent_of_ωB97M-V's_barrier": 15, "by_ωB97M-V_it_runs": "from the separate reactants to saddle 1", "its_parts_by_ωB97M-V_kJ_per_mol": {"energy_in_a_vacuum": 96.6, "the_continuum": -4.4, "zero_point_energy": 5.1, "thermal_enthalpy": -5.0, "minus_T_times_entropy": 59.1}, "the_same_rise_by_the_structures'_B3LYP-D4_kJ_per_mol": 154.7}, "rates": [{"celsius": 25, "barrier_by_ωB97M-V_kJ_per_mol": 151.5, "log10_of_the_rate_per_second_in_pure_water": {"ωB97M-V": -13.7, "PBE0-D3(BJ)": -12.1, "r²SCAN-D4": -11.5, "LC-ωPBE-D3(BJ)": -15.4, "ωB97M-V in C-PCM": -14.7}}, {"celsius": 80, "barrier_by_ωB97M-V_kJ_per_mol": 162.6, "log10_of_the_rate_per_second_in_pure_water": {"ωB97M-V": -11.2, "PBE0-D3(BJ)": -9.8, "r²SCAN-D4": -9.3, "LC-ωPBE-D3(BJ)": -12.6, "ωB97M-V in C-PCM": -12.0}}, {"celsius": 160, "barrier_by_ωB97M-V_kJ_per_mol": 178.9, "log10_of_the_rate_per_second_in_pure_water": {"ωB97M-V": -8.6, "PBE0-D3(BJ)": -7.5, "r²SCAN-D4": -7.1, "LC-ωPBE-D3(BJ)": -9.7, "ωB97M-V in C-PCM": -9.3}}], "another_path": {"mechanism": "associative: the centre takes a new group, and the bond breaks afterwards", "points": ["the reactants' complex", {"point": "saddle 3", "what": "Between the two ends of its descents, Ge2–O10 forms, H21 moves from O10 to O6 and H28 moves from O6 to O9.", "unstable_mode_per_cm": "669i", "that_mode_mostly_changes": ["O6–H28", "O9–H28"], "free_energy_at_25_C_kJ_per_mol": {"ωB97M-V": 87.7, "PBE0-D3(BJ)": 77.1, "r²SCAN-D4": 64.3, "LC-ωPBE-D3(BJ)": 84.1, "ωB97M-V in C-PCM": 90.5}, "energy_without_thermal_terms_by_ωB97M-V_kJ_per_mol": 34.7, "centre": "Ge2", "centre's_charge": 0.85, "centre's_neighbours": [{"atoms": "Ge2–Si5", "group": "SiH₃, which leaves", "length_ang": 2.403, "bond_order": 0.93, "charge": 0.39}, {"atoms": "Ge2–O1", "group": "OH", "length_ang": 1.842, "bond_order": 0.69, "charge": -0.83, "hydrogen_bonds_accepted": 1, "angle_from_the_leaving_atom": 119}, {"atoms": "Ge2–O3", "group": "OH", "length_ang": 1.939, "bond_order": 0.54, "charge": -0.9, "hydrogen_bonds_accepted": 1, "angle_from_the_leaving_atom": 97}, {"atoms": "Ge2–Si4", "group": "SiH₃", "length_ang": 2.397, "bond_order": 0.94, "charge": 0.41, "angle_from_the_leaving_atom": 126}, {"atoms": "Ge2–O10", "group": "OH", "length_ang": 2.247, "bond_order": 0.3, "charge": -0.84, "hydrogen_bonds_accepted": 2, "angle_from_the_leaving_atom": 87}], "other_changing_bonds": [{"atoms": "O6–H21", "length_ang": 1.074, "bond_order": 0.58}, {"atoms": "O6–H28", "length_ang": 1.244, "bond_order": 0.39}, {"atoms": "O9–H28", "length_ang": 1.177, "bond_order": 0.45}, {"atoms": "O10–H21", "length_ang": 1.415, "bond_order": 0.27}]}, {"point": "intermediate 2", "what": "an adduct", "molecules": "GeSi₂H₉O₃⁻ + H₃O⁺ + 5 H₂O", "free_energy_at_25_C_kJ_per_mol": {"ωB97M-V": 81.1, "PBE0-D3(BJ)": 72.0, "r²SCAN-D4": 62.1, "LC-ωPBE-D3(BJ)": 78.6, "ωB97M-V in C-PCM": 85.8}, "energy_without_thermal_terms_by_ωB97M-V_kJ_per_mol": 23.1, "centre": "Ge2", "centre's_charge": 0.85, "centre's_neighbours": [{"atoms": "Ge2–Si5", "group": "SiH₃, which leaves", "length_ang": 2.398, "bond_order": 0.94, "charge": 0.4}, {"atoms": "Ge2–O1", "group": "OH", "length_ang": 1.875, "bond_order": 0.64, "charge": -0.8, "hydrogen_bonds_accepted": 1, "angle_from_the_leaving_atom": 118}, {"atoms": "Ge2–O3", "group": "OH", "length_ang": 1.97, "bond_order": 0.52, "charge": -0.89, "hydrogen_bonds_accepted": 1, "angle_from_the_leaving_atom": 92}, {"atoms": "Ge2–Si4", "group": "SiH₃", "length_ang": 2.398, "bond_order": 0.94, "charge": 0.41, "angle_from_the_leaving_atom": 128}, {"atoms": "Ge2–O10", "group": "OH", "length_ang": 2.086, "bond_order": 0.39, "charge": -0.87, "hydrogen_bonds_accepted": 2, "angle_from_the_leaving_atom": 88}], "imaginary_modes_counted_as_real_per_cm": ["5i"]}, {"point": "saddle 4", "what": "Between the two ends of its descents, Ge2–Si5 breaks.", "unstable_mode_per_cm": "20i", "that_mode_mostly_changes": ["Ge2–Si5"], "free_energy_at_25_C_kJ_per_mol": {"ωB97M-V": 151.9, "PBE0-D3(BJ)": 141.9, "r²SCAN-D4": 138.4, "LC-ωPBE-D3(BJ)": 160.7, "ωB97M-V in C-PCM": 155.6}, "energy_without_thermal_terms_by_ωB97M-V_kJ_per_mol": 91.5, "centre": "Ge2", "centre's_charge": 1.29, "centre's_neighbours": [{"atoms": "Ge2–Si5", "group": "SiH₃, which leaves", "length_ang": 3.642, "bond_order": 0.07, "charge": -0.3}, {"atoms": "Ge2–O1", "group": "OH", "length_ang": 1.799, "bond_order": 0.76, "charge": -0.84, "hydrogen_bonds_accepted": 1, "angle_from_the_leaving_atom": 169}, {"atoms": "Ge2–O3", "group": "OH", "length_ang": 1.818, "bond_order": 0.71, "charge": -0.85, "hydrogen_bonds_accepted": 1, "angle_from_the_leaving_atom": 67}, {"atoms": "Ge2–Si4", "group": "SiH₃", "length_ang": 2.389, "bond_order": 0.92, "charge": 0.43, "angle_from_the_leaving_atom": 74}, {"atoms": "Ge2–O10", "group": "OH", "length_ang": 1.819, "bond_order": 0.72, "charge": -0.84, "hydrogen_bonds_accepted": 1, "angle_from_the_leaving_atom": 82}]}, "intermediate 1", "saddle 2", "the products' complex"], "barrier_at_25_C_kJ_per_mol": {"ωB97M-V": 151.9, "PBE0-D3(BJ)": 141.9, "r²SCAN-D4": 138.4, "LC-ωPBE-D3(BJ)": 160.7, "ωB97M-V in C-PCM": 155.6}}, "net_reaction": {"about": "That bond's reaction with the neutral reagent, between separate molecules in the continuum with no explicit water, each at 1 mol/L but for water, which is pure. Against eight measured equilibria, ωB97M-V's net reactions are 28 kJ/mol (109%) too favourable for the four in which HF replaces a borate's OH, and 6 (47%) off on average for the rest.", "smiles": "O + [OH][Ge]([OH])([SiH3])[SiH3] >> [OH][Ge]([OH])([OH])[SiH3] + [SiH4]", "free_energy_at_25_C_kJ_per_mol": {"ωB97M-V": -41.9, "PBE0-D3(BJ)": -27.2, "r²SCAN-D4": -40.2, "LC-ωPBE-D3(BJ)": -33.3, "CCSD(T)": -37.3, "ωB97M-V in C-PCM": -43.0}, "energy_without_thermal_terms_by_ωB97M-V_kJ_per_mol": -25.1}, "other_saddles_or_held_points": {"about": "These are the structures' own B3LYP-D4 energies, with no thermal terms, above the reactants' complex. None is on the paths above.", "list": [{"between": ["the reactants' complex", "an adduct"], "is_a_saddle": true, "energy_kJ_per_mol": 92.2, "changing_bonds_ang": ["Ge–O 3.35"]}, {"between": ["intermediate 1", "an intermediate with the bond broken and a new group on the centre"], "is_a_saddle": true, "energy_kJ_per_mol": 161.5, "changing_bonds_ang": ["O–H 1.13", "O–H 1.31"]}, {"between": ["the reactants' complex", "an intermediate with the bond broken and a new group on the centre"], "is_a_saddle": true, "energy_kJ_per_mol": 181.2, "changing_bonds_ang": ["Ge–Si 3.41"]}]}, "starts_in_the_search": 8655, "doubts": ["Some of these results are doubtful; see the notes after them."], "series": ["Ge–SiH₃, with OH or SiH₃ on the centre, in which what changes is the number of SiH₃ groups on the centre", "Ge(SiH₃)–SiH₃, with H or OH on the centre, in which what changes is the number of OH groups on the centre", "Ge(SiH₃)–SiH₃, with OH or F on the centre, in which what changes is the number of F groups on the centre", "M(OH)₂ with two M′H₃ groups, one of which leaves, in which what changes is the elements M and M′", "Ge(SiH₃)(OH)₂–SiH₃ with each etchant"], "structures_ang": {"the separate cluster": ["O -0.869 -1.745 0.795", "Ge -0.064 -0.153 0.389", "O 0.074 0.758 1.970", "Si 2.197 -0.765 -0.128", "Si -1.464 1.079 -1.136", "H -1.830 -1.659 0.901", "H -0.764 1.171 2.234", "H 2.761 -1.532 1.010", "H 2.994 0.466 -0.354", "H 2.204 -1.599 -1.355", "H -0.835 2.392 -1.423", "H -1.609 0.303 -2.392", "H -2.795 1.282 -0.510"], "the reactants' complex": ["O -0.429 1.742 -1.153", "Ge 0.752 0.636 -1.998", "O 0.970 -0.818 -0.905", "Si 2.784 1.918 -2.036", "Si -0.270 -0.301 -3.960", "O 1.083 -1.845 3.355", "O -1.534 -1.846 2.447", "O -1.372 -2.012 -0.325", "O 0.157 2.018 1.531", "O -2.203 0.761 2.303", "O -2.725 0.426 -0.442", "O 1.935 0.012 1.529", "H -1.300 1.295 -0.983", "H 1.392 -0.569 -0.045", "H 3.887 1.072 -2.555", "H 2.605 3.102 -2.912", "H 3.094 2.357 -0.652", "H -0.543 0.786 -4.933", "H 0.647 -1.297 -4.567", "H -1.542 -0.958 -3.568", "H 1.547 -2.678 3.182", "H 1.474 -1.196 2.719", "H -0.605 -1.901 2.778", "H -1.470 -2.010 1.479", "H -1.485 -2.820 -0.848", "H -0.478 -1.647 -0.568", "H -0.667 1.633 1.910", "H -0.015 2.014 0.558", "H -2.810 1.019 3.013", "H -1.985 -0.200 2.457", "H -2.370 -0.489 -0.495", "H -2.683 0.629 0.519", "H 2.836 0.367 1.571", "H 1.324 0.800 1.596"], "saddle 1": ["O -1.651 0.309 0.344", "Ge -0.297 -0.721 0.952", "O -0.642 -2.138 -0.130", "Si -0.315 -1.066 3.311", "Si 2.376 -2.712 1.503", "O 0.940 0.657 -2.255", "O -2.805 0.240 -2.114", "O -0.995 2.272 -2.441", "O 1.354 2.801 1.280", "O 1.144 0.228 0.298", "O -1.122 3.016 0.211", "O -0.067 -1.647 -2.764", "H 0.587 -2.299 -3.061", "H -0.105 -2.906 0.134", "H -1.589 -0.553 3.884", "H -0.199 -2.519 3.564", "H 0.832 -0.316 3.866", "H 3.645 -3.029 0.722", "H 1.565 -3.931 1.062", "H 2.817 -3.238 2.860", "H 0.566 -0.254 -2.551", "H 1.092 0.541 -1.257", "H -2.444 0.162 -1.194", "H -1.680 3.698 0.613", "H -1.049 2.672 -1.540", "H 0.162 1.353 -2.356", "H -1.743 1.623 -2.454", "H 1.389 1.871 0.952", "H 1.916 -0.329 0.553", "H -3.738 0.475 -2.001", "H -0.227 3.097 0.632", "H -1.482 1.280 0.404", "H 2.058 3.266 0.804", "H -0.294 -1.904 -1.834"], "intermediate 1": ["O -0.693 0.808 1.304", "Ge 1.000 0.227 1.542", "O 1.442 -0.820 0.141", "Si 1.156 -0.833 3.682", "Si 0.217 -3.853 0.824", "O 1.526 2.646 -1.341", "O -1.931 -1.273 -0.020", "O -2.693 1.873 -2.330", "O -1.565 -0.427 -2.382", "O 2.121 1.600 1.189", "O -1.010 2.877 -0.476", "O 0.971 0.066 -2.328", "H 1.530 -0.399 -2.970", "H 0.996 -1.717 0.240", "H 1.245 0.229 4.712", "H -0.069 -1.643 3.862", "H 2.370 -1.680 3.689", "H -1.064 -4.604 1.166", "H 0.979 -4.159 2.107", "H 0.852 -4.920 -0.059", "H 1.405 1.810 -1.842", "H 1.851 2.341 -0.463", "H -1.594 -0.507 0.509", "H -1.174 3.746 -0.079", "H -2.109 2.350 -1.683", "H -2.624 2.366 -3.162", "H -2.034 0.488 -2.418", "H -0.562 -0.246 -2.435", "H 2.123 2.273 1.889", "H -1.263 -1.984 0.158", "H -0.082 2.911 -0.842", "H -0.785 1.568 0.674", "H -1.735 -0.811 -1.426", "H 1.206 -0.304 -1.430"], "saddle 2": ["O -0.700 0.832 1.251", "Ge 0.993 0.291 1.552", "O 1.447 -0.814 0.189", "Si 1.151 -0.735 3.710", "Si 0.011 -3.802 0.892", "O 1.505 2.649 -1.395", "O -1.876 -1.200 -0.027", "O -2.757 1.833 -2.377", "O -1.571 -0.544 -2.339", "O 1.977 1.765 1.215", "O -1.033 2.860 -0.531", "O 1.041 0.051 -2.325", "H 1.637 -0.399 -2.943", "H 0.946 -1.673 0.275", "H 1.129 0.336 4.733", "H -0.022 -1.628 3.843", "H 2.418 -1.498 3.761", "H -1.116 -4.518 1.621", "H 1.095 -3.992 1.943", "H 0.416 -4.925 -0.049", "H 1.411 1.790 -1.864", "H 1.814 2.388 -0.498", "H -1.523 -0.422 0.498", "H -1.200 3.733 -0.143", "H -2.162 2.305 -1.741", "H -2.680 2.320 -3.212", "H -2.038 0.339 -2.429", "H -0.597 -0.342 -2.432", "H 2.900 1.678 1.507", "H -1.239 -1.960 0.189", "H -0.110 2.899 -0.909", "H -0.794 1.599 0.623", "H -1.728 -0.904 -1.163", "H 1.256 -0.311 -1.422"], "the products' complex": ["O 2.509 -0.082 1.049", "Ge 0.869 0.635 1.145", "O 0.786 2.099 0.090", "Si 0.316 1.259 3.386", "Si -1.760 -2.354 2.583", "O 0.609 -2.053 -1.708", "O 1.452 1.464 -2.455", "O -2.359 0.408 -0.881", "O -1.770 3.037 -0.192", "O -0.197 -0.618 0.402", "O -0.760 -0.132 -3.124", "O 2.976 -0.727 -1.607", "H 2.754 -0.326 0.123", "H -0.828 2.778 -0.034", "H 0.412 0.061 4.251", "H 1.276 2.300 3.824", "H -1.065 1.794 3.375", "H -2.504 -3.147 3.598", "H -2.159 -2.820 1.234", "H -0.309 -2.559 2.795", "H 0.319 -1.621 -0.858", "H 0.419 -2.999 -1.614", "H 0.663 0.984 -2.790", "H 2.101 0.750 -2.269", "H -1.930 0.291 -1.757", "H -2.256 1.366 -0.671", "H -2.112 3.288 0.680", "H 1.031 1.895 -0.857", "H -2.108 -0.925 2.760", "H -1.034 -0.236 0.020", "H -1.035 -0.336 -4.031", "H -0.334 -0.951 -2.775", "H 3.780 -1.140 -1.956", "H 2.245 -1.381 -1.736"], "saddle 3": ["O -1.243 0.375 0.095", "Ge -0.606 -1.240 0.712", "O -2.162 -2.031 -0.131", "Si -1.111 -1.619 3.024", "Si 1.043 -2.402 -0.593", "O 2.535 0.743 -0.436", "O 0.590 2.571 2.197", "O 0.042 3.648 -0.243", "O 1.121 1.971 -1.969", "O 1.067 0.063 1.454", "O -1.064 0.611 -2.575", "O -1.813 -2.076 -2.817", "H -2.676 -2.163 -3.249", "H -2.258 -2.956 0.140", "H 0.124 -1.972 3.772", "H -1.673 -0.367 3.594", "H -2.104 -2.712 3.199", "H 1.310 -1.671 -1.856", "H 0.538 -3.759 -0.932", "H 2.315 -2.548 0.160", "H 1.931 0.453 0.403", "H 3.212 1.352 -0.103", "H 1.402 2.950 2.563", "H -1.215 -0.314 -2.873", "H -0.924 3.697 -0.308", "H 0.225 3.277 0.661", "H 0.671 2.643 -1.366", "H 1.815 1.358 -1.243", "H 1.616 -0.425 2.087", "H 0.809 1.612 1.998", "H -1.232 0.547 -1.599", "H -0.658 1.092 0.379", "H 0.383 1.378 -2.307", "H -2.010 -2.087 -1.839"], "intermediate 2": ["O -1.267 -0.070 -0.164", "Ge -0.173 -1.133 0.926", "O -1.055 -2.710 0.141", "Si -1.006 -1.356 3.164", "Si 1.972 -1.796 0.085", "O 1.364 2.208 -0.676", "O -1.046 2.617 2.144", "O 1.252 0.914 -3.003", "O -0.891 -0.435 -2.630", "O 0.661 0.707 1.447", "O -0.942 3.762 -0.340", "O -0.692 -2.979 -2.441", "H 0.178 -3.378 -2.594", "H -2.012 -2.718 0.299", "H -2.053 -0.326 3.394", "H -1.595 -2.695 3.427", "H 0.100 -1.125 4.131", "H 2.999 -1.538 1.129", "H 2.313 -0.985 -1.112", "H 2.027 -3.234 -0.287", "H 0.613 2.843 -0.661", "H 1.174 1.613 0.104", "H -0.375 1.892 1.963", "H -0.835 4.723 -0.274", "H 2.032 0.340 -3.046", "H 1.329 1.395 -2.125", "H -0.008 0.055 -2.834", "H -1.081 -0.256 -1.618", "H 1.370 0.602 2.100", "H -0.660 3.155 2.851", "H -1.028 3.444 0.595", "H -1.111 0.871 0.018", "H -0.737 -1.449 -2.677", "H -0.817 -2.957 -1.436"], "saddle 4": ["O -1.056 0.834 1.055", "Ge 0.227 -0.345 1.504", "O 0.143 -1.551 0.147", "Si -0.110 -1.261 3.685", "Si 2.621 -3.069 1.836", "O 1.901 1.499 -1.358", "O -3.083 -0.241 -0.365", "O -1.994 2.727 -2.766", "O -2.104 0.175 -2.686", "O 1.741 0.637 1.278", "O -0.315 2.849 -0.659", "O 0.320 -0.622 -2.338", "H 0.644 -1.306 -2.944", "H 0.807 -2.243 0.423", "H -0.993 -0.347 4.454", "H -0.752 -2.584 3.526", "H 1.208 -1.371 4.347", "H 2.562 -3.981 3.056", "H 3.668 -2.095 2.376", "H 3.573 -3.919 0.999", "H 1.453 0.768 -1.835", "H 1.986 1.158 -0.437", "H -2.390 0.164 0.225", "H -0.098 3.695 -0.238", "H -1.570 3.091 -3.558", "H -1.360 2.894 -2.018", "H -2.061 1.201 -2.784", "H -1.139 -0.160 -2.607", "H 2.526 0.153 1.587", "H -3.896 0.261 -0.201", "H 0.552 2.464 -0.967", "H -0.755 1.571 0.463", "H -2.547 -0.006 -1.769", "H 0.292 -1.040 -1.429"]}, "notes_on_the_results": {"doubts": ["For saddle 4: the surface is so flat that the vibrations don't confirm it as a saddle."]}, "run_times": ["search by a learned potential (OrbMol-v2) plus a model of solvation (34 atoms): 944 s on 32 vCPUs (AMD EPYC).", "convergence of saddles, with the descents to their ends, by B3LYP-D4 in C-PCM water, in PySCF, 9 runs (34 atoms): 189 to 3,434 s each on 16 vCPUs (AMD EPYC, Intel Xeon).", "relaxation of the lowest candidates by B3LYP-D4 in C-PCM water, in PySCF, 4 runs (34 atoms): 540 to 818 s each on 16 vCPUs (AMD EPYC, Intel Xeon).", "vibrations by B3LYP-D4 in C-PCM water, in PySCF, 8 runs (34 atoms): 1,050 to 1,840 s each on 32 vCPUs (AMD EPYC, Intel Xeon).", "def2-TZVPD single points in PySCF, in four functionals in SMD water, and in ωB97M-V also in C-PCM and a vacuum, 10 runs (34 atoms): 889 to 1,616 s each on 8 vCPUs (AMD EPYC, Intel Xeon).", "search by a learned potential (OrbMol-v2) plus a model of solvation, 3 runs (11 to 21 atoms): 35 to 900 s each on 16 vCPUs (AMD EPYC).", "relaxation of the lowest candidates by B3LYP-D4 in C-PCM water, in PySCF, 5 runs (3 to 21 atoms): 15 to 242 s each on 4 vCPUs (AMD EPYC).", "vibrations by B3LYP-D4 in C-PCM water, in PySCF, 2 runs (13 to 21 atoms): 110 to 243 s each on 16 vCPUs (AMD EPYC, Intel Xeon).", "search by a learned potential (OrbMol-v2) plus a model of solvation, 2 runs (3 to 5 atoms): 10 to 16 s each on 4 vCPUs (AMD EPYC).", "vibrations by B3LYP-D4 in C-PCM water, in PySCF, 3 runs (3 to 11 atoms): 7 to 236 s each on 4 vCPUs (AMD EPYC).", "def2-TZVPD single points in PySCF, in four functionals in SMD water, and in ωB97M-V also in C-PCM and a vacuum, 5 runs (3 to 21 atoms): 18 to 243 s each on 4 vCPUs (AMD EPYC)."]}